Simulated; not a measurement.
{"formula": "Au3ZnGa", "space_group": "P2_1/m", "property": "Bader charges", "method": {"name": "r²SCAN, with Bader's analysis of the density", "program": "our DFT code", "known_error": "In our tests on over 100 crystals, our DFT code's and VASP's mean charges of an element differed by 0.01 e in the median, and by about 0.3 e at most, in perchlorates, where our DFT code's match a calculation with all the electrons."}, "notes": ["Sites are numbered by element in the order of the structure's list, and are given only where an element's atoms differ by 0.05 e or more.", "A Bader charge is not an oxidation state: in a salt it's usually smaller, and in an alloy it also counts how the atoms share the space.", "Our own script averages the atoms' charges, and gives any maximum of the density on a bond between two like atoms of a non-metal or metalloid to those atoms.", "Electrons between the atoms, as in an electride, count as an atom's unless the density has a maximum there.", "The values leave out spin–orbit coupling."], "values": {"mean_charges_e": {"Au": -0.44, "Zn": 0.63, "Ga": 0.7}, "charges_of_unlike_sites_e": {"Au1": -0.32, "Au2": -0.37, "Au3": -0.63}, "mean_basin_volumes_Å3": {"Au": 20.4, "Zn": 11.9, "Ga": 13.6}}, "structure": {"cell": {"a": 5.637, "b": 4.275, "c": 7.338, "beta": 101.28}, "sites": [["Au", "2e", 0.093, 0.25, 0.4019], ["Au", "2e", 0.5698, 0.25, 0.6344], ["Au", "2e", 0.8187, 0.25, 0.0217], ["Zn", "2e", 0.1397, 0.25, 0.7628], ["Ga", "2e", 0.4231, 0.25, 0.1599]], "relaxed_in": "r²SCAN", "starting_structure": "a calculated one from the Alexandria database"}, "ground_state": {"method": "r²SCAN", "program": "our DFT code", "energy_above_hull_meV_per_atom": 44, "magnetic_order": "none"}, "run_times": {"this_property": ["Our DFT code, r²SCAN single point with Bader charges (10 atoms, 480 k-points): 16 s on 16 vCPUs (AMD EPYC)."]}}